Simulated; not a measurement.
{"material": "amorphous Sb₄₀Ge₆Te₅₄", "nominal_atomic_percent": {"Ge": 6.0, "Sb": 40.0, "Te": 54.0}, "how_its_cells_were_made": "A learned potential (a NEP) cooled 6 melts of about 100 atoms (starting temperature 1200 K) at 2.1 to 6.3 K/ps, under 0.3 GPa, and another, PET-MAD, annealed them. VASP, in r²SCAN+rVV10 without spin, then relaxed each glass's atoms and volume at 0 K. The melts were cooled under a load, which was chosen to bring six trial glasses near their measured densities. So fast a quench leaves more disorder than a real glass has, and the composition may really crystallise or unmix.", "cells": 3, "density": {"method": "The volume that VASP's r²SCAN+rVV10 gave after the learned potential's quench.", "known_error": "It was about 4% under the measured density in 32 chalcogenide glasses and films.", "g_per_cm3": 5.78}, "thermal_conductivity": {"method": "Calculated by the harmonic theory of Allen and Feldman, in r²SCAN+rVV10 without spin, by our plane-wave PAW DFT code. That relaxed each cell's atoms again at its volume, to 0.003 eV/Å, and found its force constants by perturbation theory, at 300 eV and Γ. They were interpolated to 4×4×4 wavevectors, with the long-ranged forces of the Born charges. A mode's diffusivity sums its couplings to the others by the heat flux, and we gave that sum's delta function a Gaussian's standard deviation of 0.26 to 0.27 meV, which is four spacings of the lower half of the modes. The modes have Bose–Einstein statistics, and the structure is frozen at every temperature. Anharmonicity, the long free paths of sound waves, any electrons' heat and a film's interfaces are left out.", "known_error": "It usually reads low, and it failed its check on changes. For about 35 chalcogenide glasses and films at room temperature, it gave a median of about 0.75 of the measured value, and 0.6 to 1.15 for eight in ten. Most bulk selenides read about 0.7, as did Ge₂Sb₂Te₅, the best-measured film, while one laboratory's films and two Te-rich glasses mostly read high. It followed the changes among bulk Ge–Ga–Se glasses, but among like tellurides it did worse than assuming none. Other temperatures are unchecked, and many such glasses soften or crystallise below 600 K.", "numerical_tests": "In tests on about ten chalcogenide cells, another k-point moved the value at 300 K by up to 4%, and the recommended 500 eV by about 1% at most. Leaving out the Born charges' forces lowered it by 2 to 6%. VASP's force constants, with our own sum, gave 7% more in one cell. Twice the atoms moved GeSe₂'s by −1 ± 3%.", "cautions": ["Some of these results are doubtful; see the notes after them."], "at_300_k_w_per_m_k": 0.152, "its_standard_error_over_the_cells": 0.003, "by_cell_at_300_k_w_per_m_k": {"1": 0.146, "2": 0.156, "3": 0.155}, "thermal_diffusivity_at_300_k_mm2_per_s": 0.132, "by_temperature_w_per_m_k": {"100 K": 0.142, "150 K": 0.148, "200 K": 0.15, "250 K": 0.152, "300 K": 0.152, "400 K": 0.153, "500 K": 0.153, "600 K": 0.153}, "notes_on_the_results": {"cautions": ["In cells 1 and 2, some interpolated modes away from Γ are imaginary, and are left out."]}}, "minimum_thermal_conductivity": {"method": "Cahill and Pohl's formula, for comparison, with the speeds of sound from Voigt's averages of VASP's r²SCAN+rVV10 elastic constants. For those a learned potential proposed how the ions follow a strain.", "known_error": "It reads high. For about 35 chalcogenides, the value at 300 K was a median 1.3 times the measured one, and 1.1 to 2.1 for eight in ten. Such cells' Young's moduli average about 14% under the measured ones, so the speeds are probably a little low.", "longitudinal_and_transverse_speeds_km_per_s": [2.15, 1.15], "at_300_k_w_per_m_k": 0.23, "at_high_temperature_w_per_m_k": 0.23}, "thermodynamics": {"method": "Our harmonic sums over the same r²SCAN+rVV10 modes of our DFT code, at constant volume.", "known_error": "They weren't checked against measurements. They leave out anharmonicity, expansion, the glass transition and the configurational entropy.", "heat_capacity_j_per_g_k": {"100 K": 0.171, "150 K": 0.188, "200 K": 0.195, "250 K": 0.198, "300 K": 0.2, "400 K": 0.202, "500 K": 0.203, "600 K": 0.203}, "vibrational_entropy_at_300_k_j_per_k_and_mole_of_atoms": 50.0, "zero_point_energy_mev_per_atom": 17.4}, "vibrations": {"method": "Our sums over the same harmonic r²SCAN+rVV10 modes and Allen–Feldman diffusivities of our DFT code, with the cells pooled. A participation ratio is 1 where all atoms share a mode's energy equally.", "known_error": "They weren't checked against measurements. In four cells of various glasses, VASP's wavenumbers agreed within about 5 cm⁻¹ (root mean square). So small a cell describes the lowest band poorly, and overstates a localised mode's participation ratio.", "columns": ["per cent of the modes", "their mean diffusivity in mm²/s", "per cent of the conductivity at 300 K", "their mean participation ratio at Γ", "per cent of the infrared intensity at Γ, by the Born charges of every cell"], "by_wavenumber_per_cm": {"0 to 20": [3.9, 0.483, 14.4, 0.45, 1.2], "20 to 40": [13.2, 0.266, 27.2, 0.5, 4.9], "40 to 60": [16.9, 0.184, 24.0, 0.5, 8.0], "60 to 80": [15.9, 0.13, 15.9, 0.46, 11.4], "80 to 100": [8.2, 0.069, 4.3, 0.27, 12.3], "100 to 120": [6.0, 0.049, 2.2, 0.16, 18.4], "120 to 140": [9.8, 0.064, 4.7, 0.25, 19.5], "140 to 160": [13.6, 0.051, 5.2, 0.27, 15.2], "160 to 180": [9.2, 0.029, 2.0, 0.17, 5.6], "180 to 200": [1.3, 0.002, 0.0, 0.03, 1.4], "200 to 220": [1.0, 0.001, 0.0, 0.02, 1.3], "220 to 240": [0.9, 0.0, 0.0, 0.02, 0.8], "240 to 260": [0.1, 0.0, 0.0, 0.02, 0.1]}}, "dielectric_response": {"method": "Perturbation theory in r²SCAN+rVV10 by our DFT code, on one shifted k-point, with the ions' part from the harmonic modes at Γ. One soft mode can dominate that part in a cell, so these are medians over every cell.", "known_error": "These weren't checked against measurements, and defect levels in a quenched cell's gap can inflate them. In 99 chalcogenide cells the electronic constant was a median 6% above that of a method in VASP, and the static one 9%. In every cell, the program warned that the k-points may be too few for this response.", "electronic_dielectric_constant": 20.9, "static_dielectric_constant": 44.1, "mean_born_charges_e": {"Ge": 2.18, "Sb": 2.57, "Te": -2.14}}, "notes_on_the_results": {"remarks": ["3 of the 6 melts showed Bragg peaks at first, and ended amorphous only when cooled again, faster.", "3 of the 6 melts ended with crystallites or stacked layers, and are left out."]}, "run_times": ["r²SCAN+rVV10 relaxation, perturbation theory with a field and Allen–Feldman sums in our DFT code, 3 runs (100 atoms): 3,084 to 3,327 s each on 16 vCPUs (AMD EPYC)."]}